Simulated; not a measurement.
{"formula": "BaZnPF", "space_group": "P4/nmm", "property": "point defect", "of": {"defect": "Zn vacancy"}, "method": {"name": "HSE06 supercell at one k-point, with the atoms held where r²SCAN left them after a search in PBEsol, and corrected for its size", "program": "VASP 6.6.1, with our DFT code for the band gap and the permittivities, and pydefect 0.10.1 for the correction"}, "notes": ["Charges from +4 to −2 were calculated, in a supercell of 64 atoms whose images lie 11.7 Å apart. There, at one mean-value k-point, away from Γ, VASP relaxed 26 defect structures with PBEsol, and then, with r²SCAN, the best at each charge that the defect held. A relaxation stops, often at its first step in the second functional, once it is predicted to gain under 4 meV more in the first or 8 meV in the second, and that gain is counted. One that runs out of steps may have up to 50 meV left. The size correction (after Kumagai and Oba) uses a static permittivity of 12.8 to 17.4 by axis.", "VASP then ran HSE06 on six of the defect's structures and on the perfect cell, with the atoms held. Those are the states that were stable in r²SCAN or might become so, and the hybrid hasn't tested any other charge. The valence-band top is the perfect cell's highest level, moved by r²SCAN's step from its k-point to the true top, and the gap of 1.2 eV is HSE06's by our DFT code."], "caution": "Some of these results are doubtful; see the notes after them.", "structure": {"origin_choice": 2, "cell": {"a": 4.141, "c": 9.497}, "sites": [["Ba", "2c", 0.25, 0.25, 0.3312], ["Zn", "2a", 0.75, 0.25, 0], ["P", "2c", 0.25, 0.25, 0.8531], ["F", "2b", 0.75, 0.25, 0.5]], "relaxed_in": "r²SCAN", "starting_structure": "a measured one from the Crystallography Open Database"}, "values": {"host_band_gap_eV": 1.23, "stable_charges": null, "transition_levels": [{"charges": "0/-2", "above_valence_band_eV": 0.28, "below_conduction_band_eV": 0.94}]}, "ground_state": {"method": "r²SCAN", "program": "our DFT code", "energy_above_hull_meV_per_atom": 0, "magnetic_order": "none"}, "notes_on_the_results": {"notes": ["A charge of +3 or +4 isn't counted, since its last carriers may belong to the host, and stay near the defect only in so small a cell. But it may be a real state of the defect.", "As the Fermi level rises through the gap, the defect's charge seems to go from +4 to +3, then 0, then −2. (+4/+3) isn't settled, and came out 0.10 eV above the valence-band top and 1.12 eV below the conduction-band bottom. (+3/0) isn't settled, and came out 0.14 eV above the valence-band top and 1.08 eV below the conduction-band bottom. It takes more than one electron at once (negative U), and there the charge +2 lies 0.06 eV higher and +1 lies 0.75 eV higher. (0/−2) lies 0.28 eV above the valence-band top and 0.94 eV below the conduction-band bottom. It takes more than one electron at once, but there the charge −1 lies 0.09 eV higher by a hydrogen-like estimate, so near that a negative U isn't shown.", "Counting from the valence-band top, the study from r²SCAN's energies, in the same gap, has (+2/0) at 0.13 eV; (0/−2) at 0.25 eV.", "At a charge of −2, its 4 nearest P (at first 2.50 Å away) move about 0.1 Å outwards, and its 4 nearest Zn (at first 2.93 Å away) move about 0.15 Å inwards. At a charge of 0, its 4 nearest P (at first 2.50 Å away) move by up to 0.2 Å outwards and 0.8 Å inwards, and its 4 nearest Zn (at first 2.93 Å away) move by up to 0.5 Å outwards and 0.2 Å inwards, and two P have formed a bond of 2.34 Å. At a charge of +3, with one unpaired electron and 33% of the atoms' spin on two P and two Zn, one P atom nearby moves 2.5 Å, into the empty site, and then has 3 P at 2.28 to 2.31 Å. At a charge of +4, one P atom nearby moves 2.4 Å, into the empty site, and then has 3 P at 2.23 to 2.28 Å.", "At a charge of 0 or above, the vacancy's holes can bond the anions around it in many ways. So further starting structures brought those anions together, or moved one towards the empty site. The most promising new structures, if any, were also relaxed in r²SCAN, and count where it finds them clearly lower. A still lower one isn't ruled out. That near the valence-band top, and at so high a charge, (+4/+3) and (+3/0) may not lie in the gap at all, given the error of the correction for the cell's size.", "At a charge of +3 and +4 it has in effect become P on Zn's site beside a vacancy of P. No barrier to that change was calculated, so a plain vacancy may persist, with other levels. Only the nearest neighbours are listed, so longer bonds may be left out.", "The remaining notes are on the crystal's structure and ground state.", "At its size, the gap in r²SCAN is typically 20 to 40% too narrow, by our tests, and can be under half the real one."], "on_the_method": {"known_error": "This sort of defect wasn't checked systematically, but donors' levels deeper than 0.1 eV were 0.3 eV from measured ones on average, and anion vacancies' 0.5 eV."}}, "run_times": {"this_property": ["Our DFT code, r²SCAN single point (8 atoms, 64 k-points): 8 s on 4 vCPUs (AMD EPYC).", "Our DFT code, HSE06 single point (8 atoms, 147 k-points): 25 s on 16 vCPUs (Intel Xeon).", "Our DFT code, r²SCAN single point with band energies (8 atoms, 147 k-points, bands at 4 k-points): 6 s on 4 vCPUs (Intel Xeon).", "Our DFT code, r²SCAN DFPT Γ-point phonons, permittivity and Born charges with their ground state (8 atoms, 256 k-points, further k-points of its own for the field's response): 48 s on 16 vCPUs (AMD EPYC).", "pydefect, finite-size charge corrections, 32 runs: 2 to 4 s each on 4 vCPUs, summing to 76 s.", "Its runs, timed or not, include those on the perfect crystal, and the semilocal search for the defect's structures."]}}